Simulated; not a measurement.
{"property": "core-level binding energies and their shifts (XPS)", "surface": "bare MgO(100)", "species": "What this step leaves on the surface.", "step": "Dissociative adsorption, on bare MgO(100): SiMe₃(NMe₂) dissociates at its bond to NMe₂", "equation": "SiMe₃(NMe₂) → SiMe₃* + NMe₂*", "notation": "A star marks what is bound to the surface. Me is methyl and NMe₂ is dimethylamido.", "molecules": ["SiMe₃(NMe₂), (dimethylamino)trimethylsilane (DMATMS)"], "structure_from": "r²SCAN+rVV10 in our DFT code relaxed it, after a search with a learned potential. In that functional the step's energy is +0.26 eV, where a negative one is downhill. That doesn't show that the step occurs, and the product may have lower forms.", "series": ["Core levels after a step on several surfaces: SiMe₃(NMe₂) dissociates at its bond to NMe₂, changing the surface"], "slab": "The slab was cut from the bulk crystal, with 3 planes, of which the lowest is held. Its back is bare and relaxed. Here its cell has 48 Mg, 48 O, Si, 5 C, 15 H and N in all, on 1.41 nm², which makes 0.71 of the added species per nm².", "definition": "A binding energy is the energy that takes one electron out of that atom's core shell, with the other electrons relaxed and the nuclei held, as in the main line of an X-ray photoelectron spectrum (XPS). It counts from the clean face's vacuum level, with the substrate's own lines held where they are on the clean face, as spectra are aligned in practice. A measured spectrum counts from the sample's Fermi level, and so lies several eV lower, so it's the distances between the lines here, the substrate's included, that compare with one. A shift is this line less the other, so that a positive one is a higher binding energy. Its initial-state part is the change in the depth of the shell's Kohn–Sham level without a hole, and its final-state part is the rest, which is negative where the hole is better screened. Satellites, multiplets and vibrations are left out.", "method": "Plane-wave PAW DFT in VASP 6.6.1, in r²SCAN, HSE06 and PBEsol, all on that one structure, with a cutoff of 450 eV, real-space projectors, Gaussian smearing of 0.05 eV, the Γ point, and the Coulomb kernel cut off across the vacuum. The PAW files are Mg_GW, O, Si_GW, C, H and N_GW. Each energy is the difference of two self-consistent total energies, with and without the hole (ΔSCF). The hole is spherical and has no spin, and the rest of the core is frozen. The runs have no spin. The electron leaves the slab. Our own classical correction turns the thin slab, with a hole in every cell, into a thick solid with one hole. It treats the hole as a charge in a layered dielectric (after Komsa and Pasquarello, Phys. Rev. Lett. 110, 095505, 2013), whose permittivity is the slab's own answer to a field in r²SCAN. With a hole the bands' fillings are held, with few or no empty bands, so VASP's warnings of too few bands and of their order are expected. The energy is minimised until a step gains under 3 meV, or for at most 16 steps (twice, if those still gain over 30), in PBEsol from the ground state's orbitals, and then in each other functional from the last one's. That aims at the state which grows out of the ground state, though where the hole pulls an empty level down, electrons can drift into it. Charges are Bader's, from critic2, and count the hole's own. They're only a rough guide to a shift, since a hole makes its atom's basin swell, and the border between two atoms of one element moves easily. So a species' gain of Bader electrons overstates what the hole draws from the slab, most of all where its atom is bonded to the surface. A bond here is a distance within about 0.4 Å of the sum of two covalent radii. For H that is 0.3 Å, so a line's fragment may be named without an H that bridges to the surface.", "scale": "The calculation gives only differences, so each functional is made to match one measured line of each element, which no shift depends on: Si 2p3/2 at 107.1 eV in SiH4 gas (our estimate from the 107.3 eV that Ozaki et al., 2016 give for Si 2p, which we take for the doublet's centre); N 1s at 405.52 eV in NH3 gas (as given by Jana and Herbert, 2023); C 1s at 290.84 eV in CH4 gas (as given by Wang and Chong, 2025); Mg 2p3/2 at 49.5 eV from the Fermi level in magnesium (as given by the X-Ray Data Booklet), with HSE06 made to match r²SCAN on MgCp2 gas instead; O 1s at 539.9 eV in H2O gas (as given by Ozaki et al., 2016). ", "known_errors": "Our lab check was on OH, water and small molecules on oxides, half of them on TiO₂. r²SCAN missed 14 measured shifts between two lines of one element in one sample by 0.30 eV on average, or 11% of their mean size (HSE06 by 0.31 eV and PBEsol by 0.29 eV), and by 1.1 at most, and had the right sign in 14 of the 14 of 0.2 eV or more. It missed 4 distances between lines of unlike elements by 0.34 eV on average, or 0.16% (HSE06 by 0.26 eV and PBEsol by 0.53 eV), and by 0.5 at most. That met our own marks. It had no case like this one, with such a species on this sort of substrate, so these values' errors may be larger. The scale of Mg is set in a metallic crystal, and carries over to other materials less well. On such scales r²SCAN's binding energies of gases were off from measurements by -0.1 to +0.1 eV for Sn, -1.2 to -0.3 eV for Ti, -1.1 to -0.3 eV for Cr, +0.3 to +0.4 eV for Fe and +0.2 to +0.9 eV for Co (at most 0.3%), and no other element was tested. A distance between such a line and another element's has that error too, and shifts between like compounds should be surer. On the molecules by which we chose the PAW files, r²SCAN's shifts differed on average from those of all-electron PySCF, whose whole core relaxes, by 0.18 eV for Si (7%; 6 molecules; 0.11 eV in the final-state part alone), 0.04 eV for N (1%; 8 molecules; 0.02 eV in the final-state part alone), 0.05 eV for C (1%; 10 molecules; 0.03 eV in the final-state part alone), 0.29 eV for Mg (12%; 4 molecules; 0.07 eV in the final-state part alone) and 0.03 eV for O (2%; 8 molecules; 0.05 eV in the final-state part alone). In tests on a few insulators and semiconductors, a line moved by 0.03 eV on average and 0.16 at most with the holes twice as far apart, at the same coverage (21 holes, in PBEsol); by 0.03 eV on average and 0.10 at most with a thicker slab (9 holes, in PBEsol); by 0.01 eV on average and 0.08 at most with a finer k-mesh (15 holes, in PBEsol); by 0.03 eV on average and 0.13 at most with a cutoff of 600 eV and exact projectors (9 holes, in r²SCAN). Between our thin slabs of one compound, the distance of the substrate's own lines from each other varies by up to about 0.4 eV (0.7 in SrTiO₃). No shift of a surface species from a free molecule was checked against measurements, and such a one also has the error of the face's vacuum level. The lines are for this coverage, and include the field of the species in the other cells. In three PBEsol tests outside metals, a quarter of the coverage moved a line by 0.14 to 0.37 eV, or 14 to 27% of the species' change to the vacuum level. A line also depends on its structure: bonds 0.02 Å shorter moved one molecule's Hf 4f by 0.22 eV.", "substrate": {"about": "Its own lines are of a hole on one atom near the clean slab's middle, which is only 2 Å under its outermost atoms, moved by their initial-state shifts to the mean of that element's atoms there.", "binding_energy_eV": {"Mg 2p3/2": {"r²SCAN": 53.14, "HSE06": 53.14, "PBEsol": 53.01}, "O 1s": {"r²SCAN": 533.87, "HSE06": 533.69, "PBEsol": 534.04}}, "electronic_permittivity_in_the_slab's_middle_in_r²SCAN": 3.1, "change_of_the_vacuum_level_from_the_clean_face's_in_r²SCAN_eV": 0.41}, "lines": [{"line": "Si 2p3/2", "atom": "Si1", "which_is": "Si in C3H9Si, bonded to 3 C, and to O of the surface", "atoms_like_it_with_itself": 1, "bond_lengths_ang": {"C": [1.87, 1.87, 1.91], "surface O": [1.7]}, "height_over_the_clean_face's_outermost_heavy_atom_ang": 2.2, "binding_energy_eV": {"r²SCAN": 105.33, "HSE06": 105.31, "PBEsol": 105.27}, "shifts": [{"from": "free SiMe3(NMe2)'s Si bonded to N and 3 C", "eV": {"r²SCAN": -0.53, "HSE06": -0.56, "PBEsol": -0.59}, "initial-state_part_in_r²SCAN_eV": 0.42, "final-state_part_in_r²SCAN_eV": -0.95}], "in_r²SCAN": {"bader_charge_without_and_with_the_hole_e": [2.87, 2.08], "species'_gain_of_bader_electrons_with_the_hole": 0.27, "correction_for_the_hole's_images_already_included_eV": 2.21}}, {"line": "N 1s", "atom": "N2", "which_is": "N in C2H6N, bonded to 2 C, and to Mg of the surface", "atoms_like_it_with_itself": 1, "bond_lengths_ang": {"C": [1.44, 1.44], "surface Mg": [2.08]}, "height_over_the_clean_face's_outermost_heavy_atom_ang": 2.3, "binding_energy_eV": {"r²SCAN": 400.45, "HSE06": 400.4, "PBEsol": 400.69}, "shifts": [{"from": "free SiMe3(NMe2)'s N bonded to 2 C and Si", "eV": {"r²SCAN": -3.28, "HSE06": -3.37, "PBEsol": -3.2}, "initial-state_part_in_r²SCAN_eV": -2.14, "final-state_part_in_r²SCAN_eV": -1.14}], "in_r²SCAN": {"bader_charge_without_and_with_the_hole_e": [-1.29, -1.21], "species'_gain_of_bader_electrons_with_the_hole": 0.13, "correction_for_the_hole's_images_already_included_eV": 2.24}}, {"line": "C 1s", "atom": "C3", "which_is": "C in C3H9Si, bonded to 3 H and Si", "atoms_like_it_with_itself": 3, "bond_lengths_ang": {"H": [1.09, 1.09, 1.09], "Si": [1.87]}, "height_over_the_clean_face's_outermost_heavy_atom_ang": 2.9, "binding_energy_eV": {"r²SCAN": 288.45, "HSE06": 288.43, "PBEsol": 288.48}, "shifts": [{"from": "free SiMe3(NMe2)'s C bonded to 3 H and Si", "eV": {"r²SCAN": -1.23, "HSE06": -1.27, "PBEsol": -1.26}, "initial-state_part_in_r²SCAN_eV": -0.18, "final-state_part_in_r²SCAN_eV": -1.05}], "in_r²SCAN": {"bader_charge_without_and_with_the_hole_e": [-0.81, -1.44], "species'_gain_of_bader_electrons_with_the_hole": 0.12, "range_of_the_like_atoms'_initial-state_shifts_from_this_one_eV": [0.0, 0.05], "correction_for_the_hole's_images_already_included_eV": 2.26}}, {"line": "C 1s", "atom": "C4", "which_is": "C in C2H6N, bonded to 3 H and N", "atoms_like_it_with_itself": 2, "bond_lengths_ang": {"H": [1.09, 1.11, 1.12], "N": [1.44]}, "height_over_the_clean_face's_outermost_heavy_atom_ang": 2.8, "binding_energy_eV": {"r²SCAN": 288.93, "HSE06": 288.9, "PBEsol": 288.95}, "shifts": [{"from": "free SiMe3(NMe2)'s C bonded to 3 H and N", "eV": {"r²SCAN": -2.23, "HSE06": -2.27, "PBEsol": -2.19}, "initial-state_part_in_r²SCAN_eV": -1.1, "final-state_part_in_r²SCAN_eV": -1.13}], "in_r²SCAN": {"bader_charge_without_and_with_the_hole_e": [0.38, -0.75], "species'_gain_of_bader_electrons_with_the_hole": 0.11, "correction_for_the_hole's_images_already_included_eV": 2.25}}, {"line": "Mg 2p3/2", "atom": "Mg5", "which_is": "surface Mg bonded to 5 O, and to N of the species", "atoms_like_it_with_itself": 1, "bond_lengths_ang": {"O": [2.04, 2.14, 2.14, 2.37, 2.38], "species N": [2.08]}, "height_over_the_clean_face's_outermost_heavy_atom_ang": 0.3, "binding_energy_eV": {"r²SCAN": 53.18, "HSE06": 53.21, "PBEsol": 53.06}, "shifts": [{"from": "the substrate's own line", "eV": {"r²SCAN": 0.04, "HSE06": 0.07, "PBEsol": 0.05}, "initial-state_part_in_r²SCAN_eV": -0.05, "final-state_part_in_r²SCAN_eV": 0.09}], "in_r²SCAN": {"bader_charge_without_and_with_the_hole_e": [1.67, 2.25], "correction_for_the_hole's_images_already_included_eV": 2.03}}, {"line": "O 1s", "atom": "O6", "which_is": "surface O bonded to 4 Mg, and to Si of the species", "atoms_like_it_with_itself": 1, "bond_lengths_ang": {"Mg": [2.19, 2.26, 2.26, 2.37], "species Si": [1.7]}, "height_over_the_clean_face's_outermost_heavy_atom_ang": 0.5, "binding_energy_eV": {"r²SCAN": 535.59, "HSE06": 535.43, "PBEsol": 535.62}, "shifts": [{"from": "the substrate's own line", "eV": {"r²SCAN": 1.72, "HSE06": 1.74, "PBEsol": 1.58}, "initial-state_part_in_r²SCAN_eV": 1.8, "final-state_part_in_r²SCAN_eV": -0.08}], "in_r²SCAN": {"bader_charge_without_and_with_the_hole_e": [-1.7, -0.98], "correction_for_the_hole's_images_already_included_eV": 2.07}}, {"line": "Mg 2p3/2", "atom": "Mg7", "which_is": "surface Mg bonded to 5 O", "atoms_like_it_with_itself": 1, "bond_lengths_ang": {"O": [2.03, 2.04, 2.06, 2.06, 2.08]}, "height_over_the_clean_face's_outermost_heavy_atom_ang": -2.2, "binding_energy_eV": {"r²SCAN": 53.58, "HSE06": 53.6, "PBEsol": 53.43}, "shifts": [{"from": "the substrate's own line", "eV": {"r²SCAN": 0.44, "HSE06": 0.45, "PBEsol": 0.42}, "initial-state_part_in_r²SCAN_eV": 0.46, "final-state_part_in_r²SCAN_eV": -0.02}], "in_r²SCAN": {"bader_charge_without_and_with_the_hole_e": [1.66, 2.26], "correction_for_the_hole's_images_already_included_eV": 1.85}}], "agreement_of_the_functionals": {"shifts_whose_sign_they_agree_on": 6, "shifts_whose_sign_they_disagree_on": 0, "other_shifts_within_0.1_eV_of_zero_in_one_or_more": 1, "their_mean_span": "0.08 eV, or 6% of the shifts' mean size"}, "clean_face's_top_atoms'_binding_energies_in_r²SCAN_eV": ["O bonded to 5 Mg, 0.0 Å deep: 533.71", "Mg bonded to 5 O, 0.0 Å deep: 53.87"], "structure": {"about": "In Å, with z along the outward normal. The atoms with lines are numbered, and the rest of the species and the slab's nearest atoms follow.", "cell_ang": [[11.866, 0.0, 0.0], [0.0, 11.866, 0.0], [0.0, 0.0, 19.0]], "atoms": ["Si1 0.00 0.00 0.00", "N2 -2.07 -2.07 0.11", "C3 0.83 -1.50 0.73", "C4 -3.39 -1.77 0.58", "Mg5 -1.83 -1.83 -1.94", "O6 -0.17 -0.17 -1.68", "Mg7 -0.25 -0.25 -4.43", "H 0.65 -2.41 0.16", "H 1.91 -1.34 0.83", "H 0.43 -1.71 1.73", "C 1.32 1.32 0.38", "H 1.33 1.33 1.47", "H 1.08 2.35 0.08", "H 2.35 1.08 0.08", "C -1.50 0.83 0.73", "H -2.41 0.65 0.16", "H -1.34 1.91 0.83", "H -1.71 0.43 1.73", "C -1.77 -3.39 0.58", "H -0.78 -3.74 0.24", "H -2.52 -4.15 0.22", "H -1.78 -3.49 1.68", "H -3.74 -0.78 0.24", "H -3.49 -1.78 1.68", "H -4.15 -2.52 0.22", "O -0.24 -0.24 -6.46", "O -1.69 -1.69 -4.31", "O -3.25 -3.25 -2.31", "O -1.69 1.23 -4.30", "O 1.23 -1.69 -4.30", "O 1.22 1.22 -4.30", "O -3.20 -0.21 -2.24", "O -0.21 -3.20 -2.24", "Mg 1.33 1.33 -2.21", "Mg -1.79 1.31 -2.22", "Mg 1.31 -1.79 -2.22", "Mg -4.69 -1.74 -2.23", "Mg -1.74 -4.69 -2.23", "O -0.24 2.73 -2.22", "O 2.73 -0.24 -2.22", "Mg -1.72 -1.72 -6.42", "Mg -1.72 1.25 -6.42", "Mg 1.25 -1.72 -6.42", "O 2.76 2.76 -2.25", "Mg 1.25 1.25 -6.42", "Mg -3.19 -0.26 -4.30", "Mg -0.26 -3.19 -4.30", "Mg -0.24 2.73 -4.32", "Mg 2.73 -0.24 -4.32"]}, "run_times": ["the ground state of a slab in VASP, in PBEsol and then r²SCAN and then HSE06, with its answer to a field (118 atoms): 795 s on 16 vCPUs (AMD EPYC).", "a core hole of a slab in VASP, in PBEsol and then r²SCAN and then HSE06, 7 runs (118 atoms): 294 to 593 s each on 16 vCPUs (AMD EPYC, Intel Xeon)."]}